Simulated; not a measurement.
{"formula": "WRhPt", "space_group": "Imm2", "property": "plasma frequency and Fermi velocity", "method": {"name": "r²SCAN", "program": "The DFT code and BoltzTraP2 26.3.1", "known_error": "In our tests on 28 metals, its plasma frequencies missed the measured ones by 13% in the median and were mostly too high, most of all in the magnets Fe and FeSn, at 1.7 and 2.6 times the measured."}, "notes": ["BoltzTraP2 interpolated the bands from 711 irreducible k-points. The sums over the Fermi surface are at 300 K, without spin–orbit coupling. The plasma frequency is Drude's, unscreened. All electrons are taken to have one mean free path λ, which isn't calculated. Correlations that make electrons heavier are left out."], "structure": {"cell": {"a": 2.744, "b": 3.874, "c": 8.316}, "sites": [["W", "2a", 0, 0, 0], ["Rh", "2a", 0, 0, 0.3414], ["Pt", "2a", 0, 0, 0.6686]], "relaxed_in": "r²SCAN", "starting_structure": "a calculated one from the Alexandria database"}, "values": {"plasma_frequency_eV": 6.48, "rms_fermi_velocity_1e5_m_per_s": 6.71, "resistivity_times_mean_free_path_1e-16_ohm_m2": 8.23, "lowest_plasma_frequency_eV": 4.12, "highest_plasma_frequency_eV": 8.65, "resistivity_times_mean_free_path_along_best_axis_1e-16_ohm_m2": 4.57, "resistivity_times_mean_free_path_along_worst_axis_1e-16_ohm_m2": 21.8}, "ground_state": {"method": "r²SCAN", "program": "dft", "energy_above_hull_meV_per_atom": 0, "magnetic_order": "none"}, "notes_on_the_results": {"notes": ["The plasma frequency is 8.65 eV along a, 5.83 along b and 4.12 along c, with a root mean square of 6.48. On their own k-mesh, these sums have 0.52 states per eV and atom at the Fermi level.", "The resistivity times λ is 4.57 × 10⁻¹⁶ Ω m² along a, 9.97 along b and 21.8 along c, with a harmonic mean of 8.23."]}, "run_times": {"this_property": ["r²SCAN single point with band energies, 3 runs (3 atoms, 960 k-points): from 10 s (bands at 320 k-points) to 15 s (bands at 249 k-points) on 4 vCPUs (AMD EPYC), summing to 37 s.", "BoltzTraP2, band interpolation and Boltzmann transport, 2 runs (3 atoms, 4 bands): 9 s (249 irreducible k-points) and 9 s (711 irreducible k-points) on 4 vCPUs (AMD EPYC).", "Together these used 3.7 vCPU-minutes."]}}